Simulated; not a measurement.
{"formula": "Ti2CrGa", "space_group": "P4/mmm", "property": "orbital make-up of the electronic states", "method": {"name": "r²SCAN, with Löwdin's projections of the states", "program": "our DFT code", "known_error": "In our tests on 61 crystals, our DFT code and VASP agreed within 0.05 eV on a centre and 1 point on a share nine times in ten, but another choice of orbitals often changes a share by 10 to 60% of itself, and typically moves a centre by 0.1 eV, or by 0.3 for an early metal's d and 0.7 for a metal's p."}, "notes": ["Our DFT code projects the states on free atoms' orbitals, made orthogonal by Löwdin's method, and our own script averages over energy, so counts and shares are approximate.", "A shell's centre is the mean energy of the middle 80% of its filled states, over all its element's atoms, and its marks are the means around their 10% and 90% points. Its count includes its share of the bonds, so a formally empty shell has one too.", "Energies are from the Fermi level, and states are counted down to −17 eV. A shell may have gaps between its marks, so its centre is a mean and needn't be a level. Weight in a distant band can pull a mark far out, and the centre too.", "Densities of states are of both spins, and are converged to about 5%, except beside narrow peaks and in dips. Those at the Fermi level are averaged over about 0.1 eV, so beside a steep edge they take in its tail.", "The rest of the states lies in shells that aren't named, such as most elements' outer s, or in no orbital, as between the atoms. Most metals' empty p shells aren't projected on, so their neighbours' counts and shares take in part of that weight.", "The remaining notes are on the crystal's structure and ground state.", "r²SCAN puts the magnetic metals Cr, Fe and Co too low in energy beside many of their compounds, so one that has been made can seem unstable, most of all where that element is among its competing phases.", "r²SCAN can give a metal moments that are too large, or that the real one lacks, and can choose the wrong order."], "values": {"filled_shells": {"Ti 3d": {"electrons_per_atom": 2.9, "centre_eV": -1.56, "lower_mark_eV": -3.7, "upper_mark_eV": -0.4}, "Cr 3d": {"electrons_per_atom": 5.2, "centre_eV": -1.38, "lower_mark_eV": -2.7, "upper_mark_eV": -0.4}, "Ga 4s": {"electrons_per_atom": 1.2, "centre_eV": -6.82, "lower_mark_eV": -8.8, "upper_mark_eV": -3.5}, "Ga 4p": {"electrons_per_atom": 2.6, "centre_eV": -2.71, "lower_mark_eV": -6.2, "upper_mark_eV": -0.7}}, "states_at_the_fermi_level_per_eV_per_atom": 0.39, "mean_states_per_eV_per_atom_in_ranges_from_the_fermi_level": {"−1.5 to 0 eV": 1.22, "−0.3 to 0 eV": 0.64, "0 to 0.3 eV": 0.4, "0 to 1.5 eV": 0.77}, "shares_at_the_fermi_level_percent": {"Ti 3d": 51, "Cr 3d": 37, "Ga 4p": 8, "the rest": 4}, "states_at_the_fermi_level_per_eV_per_atom_of_its_element": {"Ti 3d": 0.4, "Cr 3d": 0.57, "Ga 4s": 0.008, "Ga 4p": 0.12}}, "structure": {"cell": {"a": 3.145, "c": 5.992}, "sites": [["Ti", "2g", 0, 0, 0.2323], ["Cr", "1c", 0.5, 0.5, 0], ["Ga", "1d", 0.5, 0.5, 0.5]], "relaxed_in": "r²SCAN", "starting_structure": "a calculated one from the Alexandria database"}, "ground_state": {"method": "r²SCAN", "program": "our DFT code", "energy_above_hull_meV_per_atom": 66, "magnetic_order": "antiferromagnetic"}, "notes_on_the_results": {"notes": ["Within 1.5 eV of the Fermi level the density of states, per eV and atom and averaged over about 0.1 eV, is highest (1.83) at +1.40 eV. Within 1.5 eV of the Fermi level it is lowest (0.38) at +0.05 eV."]}, "run_times": {"this_property": ["Our DFT code, r²SCAN single point with density of states (8 atoms, 363 k-points, 2,646-point k-mesh for the density of states, spin-polarised): 18 s on 16 vCPUs (AMD EPYC)."]}}